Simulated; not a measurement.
{"formula": "LaRu2PdGa4", "space_group": "R-3m", "property": "Mössbauer parameters", "of": {"nucleus": "99Ru"}, "method": {"name": "r²SCAN", "program": "dft", "known_error": "In our tests its isomer shifts missed 11 measured ones by 0.06 mm/s on average, of a range of 1.9."}, "notes": ["The parameters are for atoms at rest. Velocities are for the γ ray of 89.4 keV. The coupling is eQVzz, for the excited level's tabulated quadrupole moment Q of +231 mb (Stone, IAEA, INDC(NDS)-0833, 2021).", "The isomer shift is against Ru metal, from the density at the nucleus by a straight line that is fitted to the measured shifts of 11 sites. Four of those are complex ions, which we calculated in salts of our own choice. We haven't compared this nucleus's calculated couplings with measured ones."], "caution": "Some of these results are doubtful; see the notes after them.", "structure": {"cell": {"a": 4.253, "c": 26.832}, "sites": [["La", "3a", 0, 0, 0], ["Ru", "6c", 0, 0, 0.2287], ["Pd", "3b", 0, 0, 0.5], ["Ga", "6c", 0, 0, 0.1297], ["Ga", "6c", 0, 0, 0.405]], "relaxed_in": "r²SCAN", "starting_structure": "a calculated one from the Alexandria database"}, "values": {"sites": {"Ru": {"isomer_shift_mm_per_s": -0.51, "quadrupole_coupling_mm_per_s": 0.05, "Vzz_1e21_V_per_m2": 0.59, "asymmetry": 0, "Vzz_axis": "along c (towards a neighbouring Ga)"}}}, "ground_state": {"method": "r²SCAN", "program": "dft", "energy_above_hull_meV_per_atom": 102, "magnetic_order": "none"}, "notes_on_the_results": {"notes": ["At Ru, a coarser mesh of k-points changes the quadrupole coupling by 0.01 mm/s.", "By Löwdin's projections, Ru's d orbitals hold 7.57 electrons, and dxy + dx²−y² − (dxz + dyz)/2 − dz² is 0.00, with z along the axis of Vzz. These counts move charge from anions to cations, so they compare only between sites with like neighbours, and to about 0.03 electron. A positive imbalance makes Vzz more positive, but uneven p orbitals, which aren't counted, often outweigh it."]}, "run_times": {"this_property": ["r²SCAN single point with electric field gradients (8 atoms, 3,267 k-points): 11 s on 16 vCPUs (AMD EPYC).", "r²SCAN single point with electric field gradients (8 atoms, 1,350 k-points): 76 s on 4 vCPUs (Intel Xeon).", "r²SCAN single point (8 atoms, 722 k-points): 26 s on 4 vCPUs (Intel Xeon).", "Together these used 9.7 vCPU-minutes."]}}